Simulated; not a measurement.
{"formula": "Ti2MnPdSb2", "space_group": "R3m", "property": "Mössbauer parameters", "of": {"nucleus": "121Sb"}, "method": {"name": "r²SCAN", "program": "dft", "known_error": "In our tests its isomer shifts missed 16 measured ones by 0.5 mm/s on average, and its quadrupole couplings missed 83 measured ones of various elements, three of them Sb's, by 10% in the median."}, "notes": ["The parameters are for atoms at rest. Velocities are for the γ ray of 37.13 keV. The coupling is eQVzz, for the ground level's tabulated quadrupole moment Q of −543 mb (Stone, IAEA, INDC(NDS)-0833, 2021). A site's number counts its element's sites in the structure's order.", "The hyperfine field rests on the calculated magnetic order, leaves out its orbital and dipolar parts, and isn't given as a value. At Sb in Pd₂MnSb it was 15% too large (Phys. Rev. C 13, OSTI 7362589).", "The isomer shift is against InSb, from the density at the nucleus by a straight line that is fitted to the measured shifts of 16 sites. In our tests that line put InSb itself at +0.47 mm/s, and not at zero. How well it ranks similar crystals hasn't been tested.", "Spin–orbit coupling is left out, which can move the gradients at and beside Sb. In our tests it moved some heavy elements' by next to nothing, and Bi's in Bi₂Se₃ by over half.", "The gradients are those of the magnetic state, whose order, uneven filling of the orbitals or slight distortion can give a site a gradient or an asymmetry that the structure's symmetry forbids.", "The remaining notes are on the crystal's structure and ground state.", "r²SCAN can give a metal moments that are too large, or that the real one lacks, and can choose the wrong order."], "structure": {"cell": {"a": 4.338, "c": 21.234}, "sites": [["Ti", "3a", 0, 0, 0], ["Ti", "3a", 0, 0, 0.4941], ["Mn", "3a", 0, 0, 0.1204], ["Pd", "3a", 0, 0, 0.6239], ["Sb", "3a", 0, 0, 0.2428], ["Sb", "3a", 0, 0, 0.7504]], "relaxed_in": "r²SCAN", "starting_structure": "a calculated one, made by putting other elements into a structure from the Materials Project or the Crystallography Open Database and relaxing it with the learned potential PET-OMat"}, "values": {"sites": {"Sb1": {"isomer_shift_mm_per_s": 2.23, "quadrupole_coupling_mm_per_s": 3.71, "Vzz_1e21_V_per_m2": -8.47, "asymmetry": 0, "Vzz_axis": "along c (towards a neighbouring Mn)", "contact_hyperfine_field_T": null}, "Sb2": {"isomer_shift_mm_per_s": 2.62, "quadrupole_coupling_mm_per_s": -3.09, "Vzz_1e21_V_per_m2": 7.05, "asymmetry": 0, "Vzz_axis": "along c (towards a neighbouring Pd)", "contact_hyperfine_field_T": null}}, "mean_isomer_shift_mm_per_s": 2.43}, "ground_state": {"method": "r²SCAN", "program": "dft", "energy_above_hull_meV_per_atom": 30, "magnetic_order": "antiferromagnetic"}, "notes_on_the_results": {"notes": ["At Sb1 the calculation gives a contact hyperfine field of size 1.7 T.", "At Sb2 the calculation gives a contact hyperfine field of size 2.2 T.", "By Löwdin's projections, Sb1's valence shell holds 1.58 s and 3.91 p electrons, of which the p orbital along the axis of Vzz holds 1.33 electrons, and the two across it 1.29 each on average; Sb2's valence shell holds 1.56 s and 3.92 p electrons, of which the p orbital along the axis of Vzz holds 1.28 electrons, and the two across it 1.32 each on average. These counts move charge from anions to cations, so they compare only between sites with like neighbours, and to about 0.03 electron. In our tests an imbalance of under 0.2 electron followed the gradient poorly. In a few test crystals an s electron was worth about −19 mm/s of shift, and a p electron +1."]}, "run_times": {"this_property": ["r²SCAN single point with electric field gradients, 2 runs (12 atoms, spin-polarised): 37 s (432 k-points) and 64 s (1,024 k-points) on 16 vCPUs (AMD EPYC).", "r²SCAN single point (12 atoms, 432 k-points, spin-polarised): 43 s on 16 vCPUs (AMD EPYC).", "Together these used 38 vCPU-minutes."]}}